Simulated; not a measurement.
{"formula": "Tl3La2AcS6", "space_group": "C2/m", "property": "band gap", "method": {"name": "HSE06, without phonons or spin–orbit coupling, but for the values that name the coupling", "program": "dft", "known_error": "In our tests on 150 semiconductors to which it gave 1 to 4 eV, HSE06 missed the measured gap by 0.3 eV on average, and was up to about 1 eV too narrow in ionic ones."}, "notes": ["The change that spin–orbit coupling makes to the gap is from HSE06 made self-consistent with it.", "Coordinates of k are in the reciprocal axes of the conventional cell."], "structure": {"cell": {"a": 7.461, "b": 12.917, "c": 7.754, "beta": 108.69}, "sites": [["Tl", "2a", 0, 0, 0], ["Tl", "4g", 0, 0.3335, 0], ["La", "4h", 0, 0.1666, 0.5], ["Ac", "2d", 0, 0.5, 0.5], ["S", "4i", 0.2282, 0, 0.709], ["S", "8j", 0.2411, 0.3293, 0.7113]], "relaxed_in": "r²SCAN+rVV10", "starting_structure": "a calculated one from the Alexandria database"}, "values": {"band_gap_eV": 2.67, "gap_type": "indirect", "valence_top_at": "zone-boundary point k = (0, 0, 0.5)", "conduction_bottom_at": "zone-boundary point k = (0.5, 0.5, −0.5)", "least_direct_gap_eV": 3.0, "least_direct_gap_at": "zone-boundary point k = (0, 0, 0.5)", "band_gap_with_spin_orbit_eV": 2.64, "least_direct_gap_with_spin_orbit_eV": 2.85}, "ground_state": {"method": "r²SCAN+rVV10", "program": "dft", "energy_above_hull_meV_per_atom": 22, "band_gap_eV": 2.3, "band_gap_with_spin_orbit_eV": 2.25, "magnetic_order": "none"}, "run_times": {"this_property": ["HSE06 single point with band energies, 2 runs (12 atoms): 19 s (18 k-points, bands at 2 k-points) and 32 s (3×3×3 k-mesh, bands at 9 k-points) on 16 vCPUs.", "HSE06+SOC single point with band energies (12 atoms, 18 k-points, bands at 2 k-points): 10 min on 32 vCPUs (Intel Xeon).", "Together these used 5.7 vCPU-hours."]}}